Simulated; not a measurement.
{"fragment": "cyclo[C(CH3)CH2CH2CH2CH]", "formula": "C6H10", "face": "Ir(111)", "about": "Part of a network of reactions for the thermal atomic layer deposition of Ir on itself. The slab was cut from the crystal at rev-vdW-DF2's lattice (a = 3.859 Å), and is 11.1 Å thick, with its lowest 67% of atoms held. In rev-vdW-DF2's tests of this slab with Cl, CO and an adatom, a finer k-mesh than the energies' moved an energy of adsorption by up to 0.02 eV (1.0%), a wider cell (where the site was the same) by 0.05 eV (2.3%), and more held layers by 0.06 eV (2.9%), where the percentages are of those energies' mean size.", "method": "Plane-wave PAW DFT. rev-vdW-DF2 made the structures and vibrations, from starts that learned potentials proposed, and r²SCAN+rVV10, optB88-vdW and RPBE are single points on those structures. optB88-vdW is close kin to rev-vdW-DF2, so their agreement shows little, and RPBE has no dispersion, so it binds large fragments too weakly. A star marks what is adsorbed. Each fragment is alone in its cell on a clean face, where a film that grows is crowded and rough. Energies are electronic, with no zero-point energy unless they say so. The slab is Ir96, with its lowest 64 atoms held, in a cell of 1.03 nm² by 30 Å, with a dipole correction. Its k-mesh is 2×2 shifted for structures and 3×3 shifted for energies, which are extrapolated from a Gaussian smearing of 0.2 eV. Each energy had a search for lower electronic states. rev-vdW-DF2's also tested for a magnet, and the other methods have spin only where it found one. Free molecules and solids were relaxed in rev-vdW-DF2 too, in cells and meshes of their own, and each method has one cutoff for them and the slab. Atoms count as bonded within 1.22 times the sum of their covalent radii plus 0.1 Å, and hollows of different stacking aren't told apart. Wavenumbers are with the slab held still, so by the reduced mass the stretch of a bond to one of its atoms is too low, by up to about half where that atom is much the lighter.", "search": "The learned potential PET-MAD relaxed 64 starts, which were made by docking it at random sites. It then tried 32 changes to the lowest. Another learned potential relaxed 96 more starts. DFT relaxed 3 of the proposed structures.", "known_errors": ["Against 9 binding energies of H, O and small molecules on Ru, Rh and Ir, derived from measurements, the mean absolute error was 0.33 eV (29% of the mean size) in rev-vdW-DF2, 0.49 (43%) in r²SCAN+rVV10, 0.33 (29%) in optB88-vdW and 0.29 (25%) in RPBE. In rev-vdW-DF2, all of them were too strong. RPBE's error is mostly that of NH₃ and two alkanes, which it binds too weakly or not at all. In rev-vdW-DF2, 7 differences between them of over 0.2 eV (0.61 on average) were 25% off, and 100% had the right sign. So rev-vdW-DF2 missed our pass mark (0.2 eV and 25%, with differences under 50% off and 85% right in sign). Trends between faces are barely tested. No measured case had a halogen, a precursor or a large ligand, or was on Mo or a compound.", "A random 75 early fragments were searched again, about three times as hard and from another seed. In rev-vdW-DF2 that found a state over 0.1 eV lower (3% of a mean formation energy) in 6 of them, by at most 0.8 eV. The larger ones among them had had about 50 to 65 starts on PET-MAD, where later ones have 112."], "adsorption_energy_eV": {"reaction": "cyclo[C(CH3)CH2CH2CH2CH](g) → cyclo[C(CH3)CH2CH2CH2CH]*", "rev-vdW-DF2": -1.43, "r²SCAN+rVV10": -1.75, "optB88-vdW": -1.41, "RPBE": 0.21, "range": "1.96 eV, 163% of their mean size (0.34 eV without RPBE)", "signs": "differ, but only by RPBE's"}, "formation_energy_eV": {"reaction": "6 CH4(g) → cyclo[C(CH3)CH2CH2CH2CH]* + 7 H2(g)", "rev-vdW-DF2": 3.82, "r²SCAN+rVV10": 4.19, "optB88-vdW": 3.83, "RPBE": 6.19, "range": "2.37 eV, 53% of their mean size (0.37 eV without RPBE)", "signs": "agree"}, "desorption": {"about": "Whole, by detailed balance with an ideal gas, assuming that every collision sticks with no barrier, on 15 sites a nm². It may react sooner. The adsorbate's atoms vibrate harmonically on a rigid slab, with imaginary modes and those under 50 cm⁻¹ raised to that, which understates the entropy of what is loosely bound.", "°C": [200, 300, 400], "rev-vdW-DF2_zero_point_change_on_adsorbing_eV": -0.03, "free_energy_of_adsorption_at_10_Pa_eV": {"rev-vdW-DF2": [-0.04, 0.26, 0.55], "r²SCAN+rVV10": [-0.36, -0.06, 0.23], "optB88-vdW": [-0.02, 0.27, 0.56]}, "log10_rate_constant_per_s": {"rev-vdW-DF2": [3.5, 6.2, 8.0], "r²SCAN+rVV10": [0.1, 3.3, 5.6], "optB88-vdW": [3.7, 6.3, 8.1], "range": [3.6, 3.0, 2.5]}, "unbound_at_this_structure_or_too_weakly_bound_for_a_rate_in": ["RPBE"]}, "in_rev-vdW-DF2": {"bonded": "C to 1 Ir (×2)", "bonds_to_the_slab_Å": {"C5–Ir(s)": [2.18], "C6–Ir(s)": [2.15]}, "own_bonds_Å": {"C1–C5": 1.52, "C5–C6": 1.53, "C6–C8": 1.53, "C8–C11": 1.52, "C5–C14": 1.55, "C11–C14": 1.52}, "bader_charge_e": -0.06, "bader_charges_e": {"C1": 0.02, "C5": -0.08, "C6": -0.1, "C8": 0.04, "C11": 0.02, "C14": 0.03}, "work_function_eV": {"clean": 5.75, "with_it": 4.8}, "d_band_centre_of_the_bonded_atoms_when_clean_eV": -2.13, "largest_move_of_a_slab_atom_Å": 0.15, "wavenumbers_cm-1": "81 93 102 201 217 234 289 310 332 428 524 560 615 764 806 823 872 901 943 962 976 1005 1031 1049 1086 1124 1135 1181 1201 1240 1266 1287 1343 1385 1401 1407 1415 1422 2476 2872 2886 2892 2925 2939 2952 2957 2978 2985", "poses_and_their_eV_above_it_on_the_structures_mesh": [["C to 1 Ir (×2)", 0.0], ["C to 1 Ir (×2)", 0.05], ["C to 1 Ir (×2)", 0.11]], "structure_Å": "C1 0.00 0.00 2.92; H2 -0.30 0.00 3.98; H3 1.10 0.05 2.87; H4 -0.40 0.92 2.46; C5 -0.54 -1.26 2.25; C6 -2.07 -1.31 2.20; H7 -2.53 -0.36 2.53; C8 -2.52 -2.51 3.03; H9 -2.67 -2.18 4.07; H10 -3.46 -2.97 2.70; C11 -1.32 -3.46 2.98; H12 -1.34 -4.05 2.01; H13 -1.32 -4.25 3.75; C14 -0.11 -2.54 3.02; H15 0.10 -2.25 4.07; H16 0.81 -3.00 2.63; Ir(s) 0.03 -1.34 0.15; Ir(s) -2.68 -1.36 0.13"}, "run_times": ["a search for a fragment's poses with the learned potential PET-MAD (112 atoms): 289 s on 16 vCPUs (AMD EPYC).", "relaxations with a learned potential, and not DFT (112 atoms): 13 s on one shared H100.", "rev-vdW-DF2 relaxation of a slab, 4 runs (96 to 112 atoms): 58 to 120 s each on 16 vCPUs (AMD EPYC).", "rev-vdW-DF2 single point on a slab, with a search for lower electronic states, 3 runs (96 to 112 atoms): 37 to 456 s each on 16 vCPUs (AMD EPYC).", "r²SCAN+rVV10 single point on a slab, with a search for lower electronic states, 2 runs (96 to 112 atoms): 250 to 276 s each on 16 vCPUs (AMD EPYC).", "optB88-vdW single point on a slab, with a search for lower electronic states, 2 runs (96 to 112 atoms): 70 to 75 s each on 16 vCPUs (AMD EPYC).", "RPBE single point on a slab, with a search for lower electronic states, 2 runs (96 to 112 atoms): 52 to 58 s each on 16 vCPUs (AMD EPYC).", "rev-vdW-DF2 force constants of an adsorbate by finite differences in the DFT code, 3 runs (112 atoms): 759 to 980 s each on 16 vCPUs (AMD EPYC)."]}